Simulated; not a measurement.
{"material": "amorphous SiO₂/largely crystalline HfO₂ with an oxide layer of 75% Ga and 25% Mo", "family": "dipole layers between amorphous silica and largely crystalline hafnia", "design": {"dopant": "Mo", "codopant": "Ga", "share": 75}, "added_cations_1e14_per_cm2": {"Ga": 5.44, "Mo": 1.81}, "method": "Learned potentials made this structure. NEP89 quenched the two films, and PET-MAD relaxed them, and then, with every mass set to 25 u, melted the middle of the stack at 5000 K, held it at 3200 K for 4.5 ps, cooled it to 1400 K in 9 ps and then to 100 K, and relaxed it. r²SCAN at 500 eV (PAW, Γ point, dipole correction) then relaxed it for up to 12 steps, towards 0.12 eV/Å. Atoms tagged 0 stayed where the potentials put them, and those tagged 2 moved as one body. The undoped stacks' and crystalline oxides' values were calculated beforehand in the DFT code, with the same PAW files. A threshold shift is the vacuum step of a blank, which is the same stack with a layer of HfO₂, less this stack's.", "check_against_measurements": "This method missed its check: for six elements, differences between mean shifts were 0.32 V off, where 0.25 was allowed and predicting no change gives 0.44. That supports a large change's direction, and not its size. The other quantities are unchecked. No measured shift was compared for Ga. No measured shift was compared for Mo.", "limits": "There is no silicon channel, gate metal or fixed charge, and the layer was put at the interface by hand. The potentials have no explicit long-range electrostatics. PET-MAD's energies favour large dipoles more than r²SCAN's do, so it probably exaggerates differences between layers. The slab's free faces can set its gap. The melt's height is fixed by an assumed volume for each oxide, which the added thickness mostly repeats.", "note": "This is one small glass. Its step scatters from glass to glass by 0.6 to 1.2 V, depending on the layer, so only the mean of many is a prediction. A state's shares are as the DFT code divides it among the atoms, and another division would give other shares.", "zero_of_the_shifts": "The blank only adds HfO₂ to HfO₂, which should shift nothing, yet its vacuum step lies 0.26 ± 0.05 V from that of the stack with no layer, for an unknown cause. So the zero of these shifts is unsure by about that much, and those from the blank were mostly more negative than the measured ones.", "threshold_shift_of_all_cells_V": {"mean": 0.204, "standard_error": 0.068, "cells": 126, "mean_from_the_stack_with_no_layer": 0.467}, "r2SCAN": {"vacuum_step_hafnia_less_silica_eV": -2.011, "slab_gap_eV": 2.166, "highest_filled_state_shares": {"O": 0.96, "Si": 0.03, "Hf": 0.0, "Ga": 0.02, "Mo": 0.0}, "lowest_empty_state_shares": {"O": 0.36, "Si": 0.01, "Hf": 0.02, "Ga": 0.03, "Mo": 0.58}, "threshold_shift_V": 0.012, "largest_force_left_eV_per_angstrom": 0.116, "dopants": {"Ga": {"effective_coordination_number": 4.04, "oxygen_bond_angstrom": 1.866, "share_of_its_oxygens_on_Si": 0.43, "share_of_its_oxygens_on_Hf": 0.48}, "Mo": {"effective_coordination_number": 4.16, "oxygen_bond_angstrom": 1.801, "share_of_its_oxygens_on_Si": 0.22, "share_of_its_oxygens_on_Hf": 0.44}}, "Si_O_Si_bridges": 42, "oxygens_on_one_Si": 12, "O_O_bonds": 0}, "HSE06_on_that_structure": {"vacuum_step_hafnia_less_silica_eV": -2.172, "slab_gap_eV": 3.323}, "structure_from_the_learned_potentials": {"cell_angstrom": [10.5, 10.5, 29.0], "elements": "O O O O Si O O Si O O O Si O O Si O O Si O O O O O O O O O O Si O Si O Si O O Si O Si O O O O Si O Si O O Si O O Si Si Si O O Si O O O O O Si Si O Si Si O Si Si Si O O O O O O O O O O O Hf Hf O Hf Hf O O O O O O O O O O O O O Hf O Hf O Hf O O O Hf O O O O Hf O O O O O Hf O Hf O Hf Hf Hf Hf Hf Hf Hf Hf O O O Hf Hf O O Hf O O O Hf O Hf O Ga O O Mo O Ga O O Ga O O O O O O O O Ga Mo O Ga Ga", "tags": "10111101010011110011001101001001100010001001010101010111000000010100100111211111222121211122212122222212121112221111221211211111212212222222111211111111111111111111111", "positions_angstrom": [[0.894, 1.97, 9.778], [8.316, 8.392, 5.398], [5.072, 3.904, 11.95], [2.132, 10.157, 12.317], [2.468, 9.492, 10.894], [9.13, 4.964, 12.538], [6.318, 6.711, 5.219], [4.362, 2.484, 11.697], [1.421, 1.264, 5.473], [6.407, 0.101, 10.266], [6.534, 1.057, 5.898], [5.37, 5.598, 5.911], [3.912, 9.964, 10.316], [4.785, 6.588, 11.804], [7.95, 10.443, 10.589], [9.79, 2.295, 11.952], [9.181, 1.003, 5.539], [1.27, 0.757, 8.77], [8.886, 1.068, 9.911], [7.64, 6.472, 15.683], [0.269, 9.429, 5.674], [5.67, 9.144, 5.706], [3.604, 6.788, 16.33], [3.88, 7.558, 9.096], [2.613, 5.385, 7.514], [6.98, 5.368, 10.959], [7.86, 4.992, 8.075], [8.038, 2.604, 7.256], [5.787, 5.315, 12.048], [3.978, 0.631, 5.674], [2.709, 4.539, 6.13], [9.259, 6.139, 10.085], [3.696, 6.886, 10.609], [3.137, 3.019, 6.427], [5.168, 0.045, 7.971], [8.206, 8.943, 8.298], [1.405, 9.923, 9.706], [0.126, 0.5, 6.056], [1.202, 4.577, 5.537], [2.591, 0.856, 7.843], [2.774, 2.519, 11.966], [9.595, 8.329, 7.719], [6.825, 8.054, 5.98], [2.734, 1.598, 17.329], [2.78, 1.459, 6.342], [4.693, 1.927, 10.172], [8.992, 4.563, 5.736], [8.428, 5.927, 11.464], [10.44, 6.802, 5.745], [4.815, 1.537, 13.028], [10.389, 5.257, 6.218], [2.886, 2.47, 15.913], [3.793, 6.082, 8.354], [7.614, 2.372, 13.501], [9.364, 3.608, 9.748], [8.859, 1.403, 12.929], [3.939, 5.173, 5.242], [8.042, 10.459, 7.732], [7.034, 8.044, 7.609], [0.086, 0.824, 7.669], [4.993, 6.322, 7.311], [9.786, 8.22, 6.104], [7.77, 4.099, 6.725], [8.316, 9.007, 9.905], [9.235, 4.966, 8.944], [4.99, 0.408, 9.586], [6.305, 4.276, 6.067], [5.329, 0.082, 6.348], [9.904, 2.242, 10.346], [7.97, 1.132, 6.62], [10.423, 5.112, 7.852], [3.628, 5.38, 9.859], [8.087, 1.853, 18.716], [1.846, 3.08, 19.598], [5.723, 7.116, 23.727], [6.18, 8.187, 17.424], [9.739, 3.625, 20.19], [6.747, 6.934, 19.533], [9.68, 0.043, 20.167], [9.129, 4.15, 15.388], [8.486, 1.864, 21.965], [1.766, 8.861, 23.353], [4.352, 0.112, 22.254], [0.927, 6.291, 16.283], [9.599, 3.614, 22.254], [7.67, 6.727, 17.806], [5.764, 5.359, 21.771], [4.244, 4.753, 17.84], [4.625, 3.507, 20.204], [6.953, 10.072, 19.337], [8.165, 7.11, 23.779], [2.913, 0.112, 23.778], [3.236, 5.362, 21.966], [0.504, 9.247, 15.76], [0.472, 7.114, 23.725], [1.527, 8.416, 18.08], [5.723, 3.612, 23.729], [0.515, 8.86, 21.768], [2.913, 3.612, 23.781], [1.765, 5.362, 23.353], [8.164, 0.111, 23.777], [7.018, 8.861, 23.354], [1.944, 5.715, 18.655], [1.766, 1.86, 23.353], [9.07, 8.268, 17.731], [0.514, 5.362, 21.767], [5.231, 2.021, 18.296], [4.958, 9.12, 15.968], [6.877, 2.956, 16.041], [3.236, 1.863, 21.965], [8.488, 8.861, 21.964], [8.485, 5.363, 21.963], [3.357, 1.857, 19.357], [10.352, 2.843, 17.696], [6.577, 5.396, 13.536], [1.95, 0.353, 19.735], [8.164, 3.613, 23.781], [5.764, 1.854, 21.771], [0.201, 5.324, 19.598], [0.513, 1.853, 21.769], [6.402, 1.467, 19.77], [6.79, 4.712, 18.112], [7.016, 1.86, 23.355], [8.621, 10.383, 18.128], [0.216, 1.942, 19.414], [5.306, 5.376, 19.559], [8.632, 3.596, 17.157], [2.127, 10.075, 16.934], [4.35, 3.613, 22.257], [0.698, 9.236, 19.72], [2.913, 7.112, 23.779], [5.764, 8.86, 21.771], [4.304, 7.099, 20.028], [9.602, 0.113, 22.252], [7.016, 5.362, 23.355], [3.236, 8.862, 21.964], [0.473, 3.614, 23.723], [4.351, 7.114, 22.254], [5.723, 0.113, 23.727], [0.472, 0.112, 23.725], [2.268, 3.979, 16.104], [5.332, 8.756, 19.276], [10.238, 7.206, 20.094], [9.602, 7.113, 22.252], [4.438, 2.803, 15.59], [2.687, 1.136, 13.15], [8.503, 8.66, 14.512], [8.015, 7.285, 12.346], [2.502, 5.617, 16.931], [2.544, 7.867, 11.201], [0.174, 7.839, 16.878], [8.182, 0.107, 12.188], [8.339, 0.303, 16.322], [8.183, 4.166, 13.876], [5.814, 8.067, 14.291], [4.025, 9.506, 17.848], [2.169, 1.51, 14.86], [0.164, 0.138, 18.013], [5.755, 0.23, 15.412], [9.306, 5.452, 18.086], [9.884, 0.913, 14.032], [3.129, 9.485, 15.404], [5.47, 3.495, 17.09], [7.392, 7.351, 14.126], [4.632, 0.26, 20.147], [5.951, 1.854, 14.634], [9.526, 10.114, 15.155]]}, "structure_after_r2SCAN": {"cell_angstrom": [10.5, 10.5, 29.0], "elements": "O O O O Si O O Si O O O Si O O Si O O Si O O O O O O O O O O Si O Si O Si O O Si O Si O O O O Si O Si O O Si O O Si Si Si O O Si O O O O O Si Si O Si Si O Si Si Si O O O O O O O O O O O Hf Hf O Hf Hf O O O O O O O O O O O O O Hf O Hf O Hf O O O Hf O O O O Hf O O O O O Hf O Hf O Hf Hf Hf Hf Hf Hf Hf Hf O O O Hf Hf O O Hf O O O Hf O Hf O Ga O O Mo O Ga O O Ga O O O O O O O O Ga Mo O Ga Ga", "tags": "10111101010011110011001101001001100010001001010101010111000000010100100111211111222121211122212122222212121112221111221211211111212212222222111211111111111111111111111", "positions_angstrom": [[0.898, 1.962, 9.782], [8.316, 8.392, 5.398], [4.986, 3.903, 11.899], [2.068, 10.132, 12.266], [2.444, 9.466, 10.858], [9.073, 5.001, 12.525], [6.318, 6.711, 5.219], [4.29, 2.475, 11.649], [1.421, 1.264, 5.473], [6.39, 0.149, 10.276], [6.534, 1.057, 5.898], [5.37, 5.598, 5.911], [3.904, 9.942, 10.314], [4.783, 6.601, 11.766], [7.934, 10.453, 10.578], [9.763, 2.337, 11.925], [9.181, 1.003, 5.539], [1.27, 0.757, 8.77], [8.897, 1.057, 9.9], [7.601, 6.444, 15.583], [0.269, 9.429, 5.674], [5.67, 9.144, 5.706], [3.534, 6.817, 16.15], [3.873, 7.562, 9.083], [2.613, 5.385, 7.514], [6.945, 5.316, 10.907], [7.86, 4.992, 8.075], [8.038, 2.604, 7.256], [5.741, 5.29, 11.988], [3.978, 0.631, 5.674], [2.709, 4.539, 6.13], [9.242, 6.146, 10.071], [3.681, 6.885, 10.587], [3.137, 3.019, 6.427], [5.168, 0.045, 7.971], [8.206, 8.943, 8.298], [1.394, 9.901, 9.669], [0.126, 0.5, 6.056], [1.202, 4.577, 5.537], [2.591, 0.856, 7.843], [2.706, 2.498, 11.929], [9.595, 8.329, 7.719], [6.825, 8.054, 5.98], [2.642, 1.628, 17.208], [2.78, 1.459, 6.342], [4.622, 1.917, 10.13], [8.992, 4.563, 5.736], [8.377, 5.921, 11.419], [10.44, 6.802, 5.745], [4.758, 1.52, 12.959], [10.389, 5.257, 6.218], [2.803, 2.489, 15.793], [3.793, 6.082, 8.354], [7.552, 2.366, 13.415], [9.357, 3.603, 9.729], [8.834, 1.435, 12.884], [3.939, 5.173, 5.242], [8.042, 10.459, 7.732], [7.034, 8.044, 7.609], [0.086, 0.824, 7.669], [4.993, 6.322, 7.311], [9.786, 8.22, 6.104], [7.77, 4.099, 6.725], [8.28, 9.01, 9.905], [9.235, 4.966, 8.944], [4.97, 0.402, 9.576], [6.305, 4.276, 6.067], [5.329, 0.082, 6.348], [9.901, 2.244, 10.327], [7.97, 1.132, 6.62], [10.423, 5.112, 7.852], [3.615, 5.379, 9.854], [8.012, 1.854, 18.56], [1.749, 3.099, 19.45], [5.62, 7.122, 23.549], [6.076, 8.165, 17.267], [9.636, 3.634, 20.017], [6.64, 6.966, 19.389], [9.581, 0.04, 19.992], [9.102, 4.112, 15.288], [8.383, 1.87, 21.786], [1.663, 8.867, 23.175], [4.249, 0.119, 22.076], [0.846, 6.315, 16.091], [9.497, 3.62, 22.076], [7.596, 6.742, 17.68], [5.661, 5.365, 21.593], [4.159, 4.779, 17.66], [4.512, 3.527, 20.036], [6.849, 10.081, 19.138], [8.062, 7.116, 23.601], [2.811, 0.118, 23.6], [3.134, 5.369, 21.788], [0.436, 9.244, 15.586], [0.37, 7.12, 23.547], [1.436, 8.431, 17.892], [5.62, 3.618, 23.551], [0.413, 8.866, 21.59], [2.811, 3.618, 23.603], [1.662, 5.368, 23.175], [8.062, 0.118, 23.599], [6.915, 8.867, 23.176], [1.862, 5.731, 18.462], [1.663, 1.866, 23.175], [8.997, 8.286, 17.583], [0.411, 5.369, 21.589], [5.15, 2.051, 18.142], [4.851, 9.076, 15.8], [6.804, 2.953, 15.909], [3.134, 1.869, 21.787], [8.385, 8.867, 21.786], [8.382, 5.369, 21.785], [3.263, 1.882, 19.209], [10.295, 2.857, 17.552], [6.512, 5.366, 13.477], [1.851, 0.365, 19.582], [8.062, 3.62, 23.603], [5.661, 1.86, 21.593], [0.139, 5.316, 19.418], [0.41, 1.859, 21.591], [6.318, 1.472, 19.596], [6.703, 4.734, 17.978], [6.914, 1.866, 23.177], [8.527, 10.389, 17.951], [0.126, 1.939, 19.261], [5.201, 5.394, 19.383], [8.568, 3.598, 17.041], [2.047, 10.1, 16.744], [4.248, 3.619, 22.079], [0.605, 9.239, 19.538], [2.811, 7.118, 23.601], [5.662, 8.866, 21.593], [4.195, 7.11, 19.858], [9.499, 0.119, 22.074], [6.914, 5.368, 23.177], [3.134, 8.868, 21.786], [0.371, 3.62, 23.545], [4.249, 7.12, 22.076], [5.621, 0.119, 23.549], [0.37, 0.118, 23.547], [2.2, 4.003, 15.923], [5.236, 8.761, 19.097], [10.161, 7.197, 19.916], [9.499, 7.119, 22.074], [4.36, 2.781, 15.466], [2.623, 1.101, 13.092], [8.425, 8.661, 14.414], [7.918, 7.289, 12.252], [2.414, 5.649, 16.736], [2.512, 7.843, 11.171], [0.085, 7.845, 16.7], [8.188, 0.11, 12.17], [8.254, 0.332, 16.154], [8.106, 4.155, 13.814], [5.745, 8.028, 14.171], [3.915, 9.508, 17.674], [2.078, 1.486, 14.786], [0.073, 0.144, 17.843], [5.69, 0.185, 15.296], [9.234, 5.463, 17.934], [9.872, 0.971, 13.986], [3.046, 9.504, 15.217], [5.394, 3.527, 16.935], [7.336, 7.336, 14.035], [4.544, 0.271, 19.973], [5.902, 1.821, 14.543], [9.453, 10.113, 15.013]]}, "run_times": ["melt and quench of 2 cells with the learned potential PET-MAD, 64 runs (167 atoms): 2,276 to 6,122 s each on 4 vCPUs (AMD EPYC, Intel Xeon).", "r²SCAN relaxation, 128 runs (167 atoms): 87 to 890 s each on 16 vCPUs (AMD EPYC, Intel Xeon).", "HSE06 single point, 4 runs (167 atoms): 673 to 1,024 s each on 16 vCPUs (AMD EPYC, Intel Xeon)."]}